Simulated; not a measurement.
{"formula": "BaZr(BO3)2", "space_group": "R-3", "property": "point defect", "of": {"defect": "V on Zr's site"}, "method": {"name": "HSE06 supercell at one k-point, with the atoms held where r²SCAN left them after a search in PBEsol, and corrected for its size", "program": "VASP 6.6.1, with our DFT code for the band gap and the permittivities, and pydefect 0.10.1 for the correction", "known_error": "Twelve levels of V to Ni in five semiconductors, none an oxide or halide, lay 0.2 eV too near the valence band on average and up to 0.75."}, "notes": ["Charges from +1 to −3 were calculated, in a supercell of 60 atoms whose images lie 9.7 Å apart. There, at one mean-value k-point, away from Γ, VASP relaxed 23 defect structures with PBEsol, and then, with r²SCAN, the best at each charge that the defect held. A relaxation stops, often at its first step in the second functional, once it is predicted to gain under 4 meV more in the first or 8 meV in the second, and that gain is counted. One that runs out of steps may have up to 50 meV left. The size correction (after Kumagai and Oba) uses a static permittivity of 13.1 to 14.2 by axis.", "VASP then ran HSE06 on five of the defect's structures and on the perfect cell, with the atoms held. Those are the states that were stable in r²SCAN or might become so, with any other spin that lay lowest in PBEsol but that neither of the two could hold, and the hybrid hasn't tested any other charge. The valence-band top is the perfect cell's highest level, moved by r²SCAN's step from its k-point to the true top, and the gap of 6.1 eV is HSE06's by our DFT code.", "Where V has a partly filled d or f shell, its levels are less sure, since its structures and spins come from semilocal functionals, and a hybrid too can misplace such a shell.", "Only the nearest neighbours are listed, so longer bonds may be left out.", "The remaining notes are on the crystal's structure and ground state.", "The gap in r²SCAN is typically 20 to 30% too narrow, by our tests."], "caution": "Some of these results are doubtful; see the notes after them.", "structure": {"cell": {"a": 5.182, "c": 16.957}, "sites": [["Ba", "3a", 0, 0, 0], ["Zr", "3b", 0, 0, 0.5], ["B", "6c", 0, 0, 0.2384], ["O", "18f", 0.0345, 0.4619, 0.9066]], "relaxed_in": "r²SCAN", "starting_structure": "a calculated one from the Alexandria database"}, "values": {"host_band_gap_eV": 6.05, "stable_charges": [1, 0, -1, -2], "transition_levels": [{"charges": "+1/0", "above_valence_band_eV": 1.41, "below_conduction_band_eV": 4.65}, {"charges": "0/-1", "above_valence_band_eV": 2.77, "below_conduction_band_eV": 3.29}, {"charges": "-1/-2", "above_valence_band_eV": 4.81, "below_conduction_band_eV": 1.24}]}, "ground_state": {"method": "r²SCAN", "program": "our DFT code", "energy_above_hull_meV_per_atom": 0, "magnetic_order": "none"}, "notes_on_the_results": {"notes": ["As the Fermi level rises through the gap, the defect's charge goes from +1 to 0, then −1, then −2. (+1/0) lies 1.41 eV above the valence-band top and 4.65 eV below the conduction-band bottom. (0/−1) lies 2.77 eV above the valence-band top and 3.29 eV below the conduction-band bottom. (−1/−2) lies 4.81 eV above the valence-band top and 1.24 eV below the conduction-band bottom.", "Counting from the valence-band top, the study from r²SCAN's energies, in the same gap, has (+1/0) at 2.10 eV; (0/−1) at 3.23 eV; (−1/−2) at 4.90 eV.", "At a charge of +1, it has 6 O at 1.89 Å, where Zr had 6 O at 2.09 Å. At a charge of 0, with one unpaired electron and 94% of the atoms' spin on one V, it has 6 O at 1.93 to 1.96 Å, where Zr had 6 O at 2.09 Å. At a charge of −1, with two unpaired electrons and 98% of the atoms' spin on one V, it has 6 O at 2.02 to 2.05 Å, where Zr had 6 O at 2.09 Å. At a charge of −2, with three unpaired electrons and 98% of the atoms' spin on one V, it has 6 O at 2.15 Å, where Zr had 6 O at 2.09 Å.", "In HSE06 some of the charge is in a band at a charge of −3, so that state is left out.", "HSE06 often makes so wide a gap too narrow, by a few tenths of an eV or, in the widest, by over 2 eV, so levels may lie further from one edge or both than is given, and one just inside the true gap may be missed.", "Another form of this crystal is 1 meV per atom lower, so this one may be unstable to a distortion that this supercell can't hold."]}, "run_times": {"this_property": ["Our DFT code, r²SCAN single point (10 atoms, 81 k-points): 5 s on 4 vCPUs (Intel Xeon).", "Our DFT code, HSE06 single point with band energies (10 atoms, 50 k-points, bands at 1 k-point): 13 s on 16 vCPUs (Intel Xeon).", "Our DFT code, r²SCAN single point with band energies (10 atoms, 196 k-points, bands at 4 k-points): 8 s on 4 vCPUs (Intel Xeon).", "Our DFT code, r²SCAN DFPT Γ-point phonons, permittivity and Born charges with their ground state (10 atoms, 81 k-points, further k-points of its own for the field's response): 11 s on 16 vCPUs (AMD EPYC).", "pydefect, finite-size charge corrections, 29 runs: 1 to 4 s each on 4 vCPUs, summing to 74 s.", "Its runs, timed or not, include those on the perfect crystal, and the semilocal search for the defect's structures."]}}